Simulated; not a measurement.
{"material": "P3₂21 SiO₂(10-10) on Fm-3m Pt(111)", "what": "A dielectric film's permittivity, and the inverse capacitance of its ideal interface, calculated in r²SCAN+rVV10", "check_against_measurements": "The interface capacitance from this method failed its check against measurements, so it is only an ideal, abrupt interface's and shouldn't be taken for a real device's. On six measured capacitors it did worse than guessing, being about 60 m²/F too low for two of amorphous Al₂O₃, for which sapphire stood in, and from 7 too low to 9 too high for the others. The permittivities were far better than guessing, but also missed the bars that were set beforehand: the static one through a few crystals with soft modes, and the electronic one narrowly.", "cell": {"method": "Both lattices are from r²SCAN+rVV10 in VASP, and the electrode is strained to fit the film. This is the pair's smallest fit, whose faces needn't be those that would grow. The learned potential PET-MAD, with D3's dispersion, relaxed 32 placings and chose the endings and how the two lie. r²SCAN+rVV10 in our DFT code then relaxed the stack to 0.01 eV/Å, within any symmetry that it nearly had, and with the electrode's last 3 Å held where that potential left it. The DFT runs have no spin. It wasn't searched for unstable modes, and nothing tests whether the two would react.", "film": {"bulk_lattice_lengths_A": [4.874, 4.874, 5.383], "atoms": 45, "thickness_between_outer_atoms_A": 19.8, "plane_at_the_interface_before_relaxing": "1 O"}, "electrode": {"bulk_lattice_lengths_A": [3.935, 3.935, 3.935], "atoms": 20, "thickness_between_outer_atoms_A": 9.4, "plane_at_the_interface_before_relaxing": "4 Pt", "strain_in_the_plane": "+1.1% and −3.3%"}, "shortest_distance_across": "1.99 Å, from the electrode's Pt to the film's O"}, "definitions": "The permittivity is along the film's normal. For a film of thickness t, 1/C per area is t/(ε ε₀) plus this one interface's inverse capacitance, and a capacitor's other interface adds its own. t counts from where the film would begin if all its atoms had the density of its middle, and each Å by which that plane is moved into the film adds 11.29/ε m²/F. A negative value only means that the film acts thinner than t. The added oxide thickness is the same quantity in Å of SiO₂. The electrode's imperfect screening is included. A small part of that, the Fermi level's rise within its bands, was worked out from its levels outside the program. Here t counts from 1.01 Å above the electrode's highest atom. Our DFT code's own output counts t from the input's dielectric_boundary, midway between the two sides, and lacks that small part, so it prints another value.", "with_relaxed_ions": {"method": "r²SCAN+rVV10, on 6×5 k-points with 0.15 eV of Gaussian smearing. A charged sheet over the film draws in 3×10¹² electrons per cm², and the values come from a straight line through the potential's change in the film. The ions relax in its field, at 0 K, with the film free along its normal and in shear but clamped in its plane. Constant forces cancel those that the first relaxation left.", "program": "Our DFT code (PAW, 500 eV)", "known_error": "The permittivity was a median of 4% from measurements at room temperature, on 39 crystals, but four of the five measured above 30 came out 18 to 110% too high. The inverse capacitance failed its check, and in trials on about 40 stacks a thicker film, a tighter relaxation or an electrode's finer k-mesh moved it by up to 0.8 m²/F, but for one that then fell into another structure.", "warnings": ["Some of these results are doubtful; see the notes after them."], "errors_from_the_lines_bend_and_any_leak_alone": {"permittivity": 0.08, "inverse_capacitance_m2_per_F": 0.5}, "static_permittivity": 4.6, "inverse_interface_capacitance_m2_per_F": -2.5, "added_oxide_thickness_A": -0.9, "notes_on_the_results": {"warnings": ["The gate stack's results may be inaccurate because the permittivity varies by 1.8% near the middle of the film. Use a thicker film of one material."]}}, "with_frozen_ions": {"method": "r²SCAN+rVV10, on 6×5 k-points with 0.15 eV of Gaussian smearing. A charged sheet over the film draws in 3×10¹² electrons per cm², and the values come from a straight line through the potential's change in the film. The ions are frozen.", "program": "Our DFT code (PAW, 500 eV)", "known_error": "The permittivity was 5% too high on average, against 36 measured crystals. This inverse capacitance wasn't compared with measurements. A k-mesh twice as fine moved it by up to 0.3 m²/F on ten electrodes. VASP repeated it within 0.5 on five of the six stacks that had a value in both codes.", "errors_from_the_lines_bend_and_any_leak_alone": {"permittivity": 0.006, "inverse_capacitance_m2_per_F": 0.1}, "electronic_permittivity": 2.43, "inverse_interface_capacitance_m2_per_F": -3.4, "added_oxide_thickness_A": -1.2}, "bulk_crystal": {"method": "The dielectric response of the film's bulk crystal in r²SCAN+rVV10, along the film's normal, at 0 K and in a fixed cell", "program": "our DFT code", "known_error": "Against measurements, the electronic value was 5% too high on average (41 crystals). The static one was a median of 5% off (43), but up to 60% too high where a mode is soft, and over three times too high in rutile.", "pressure_at_this_lattice_GPa": -0.2, "static_permittivity": 4.51, "electronic_permittivity": 2.43}, "structure": {"about": "As relaxed above. The first 45 atoms are the film's.", "cell_in_the_plane_A": [[4.874, 0.0], [0.0, 5.383]], "symbols": "O Si O O O Si Si O O O Si O O O Si Si O O O Si O O O Si Si O O O Si O O O Si Si O O O Si O O O Si Si O O Pt Pt Pt Pt Pt Pt Pt Pt Pt Pt Pt Pt Pt Pt Pt Pt Pt Pt Pt Pt", "positions_A": "3.64 5.02 37.03; 4.47 3.94 36.36; 4.10 2.39 36.19; 0.94 4.23 35.51; 2.04 1.21 34.96; 3.53 1.78 34.80; 1.09 5.42 34.42; 4.49 0.66 34.15; 3.50 3.06 33.79; 1.64 4.79 33.05; 2.62 3.60 32.55; 1.73 2.37 31.99; 3.58 4.18 31.40; 4.58 1.18 30.81; 1.18 1.77 30.59; 3.62 -0.02 30.30; 2.14 0.59 30.06; 1.16 2.97 29.51; 4.16 4.76 28.91; 0.22 3.57 28.34; 4.17 2.37 27.78; 1.16 4.17 27.17; 2.14 1.17 26.61; 3.62 1.77 26.38; 1.18 -0.02 26.08; 4.58 0.58 25.85; 3.59 2.97 25.29; 1.73 4.77 24.69; 2.66 3.57 24.12; 1.72 2.38 23.56; 3.59 4.16 22.95; 4.58 1.16 22.41; 1.18 1.77 22.17; 3.61 -0.02 21.87; 2.14 0.58 21.65; 1.14 2.96 21.07; 4.15 4.76 20.47; 0.15 3.51 19.93; 4.03 2.28 19.55; 1.03 4.04 18.68; 2.01 1.06 18.22; 3.47 1.77 18.12; 1.06 5.27 17.61; 4.43 0.56 17.54; 3.56 3.09 17.20; 0.64 0.59 6.00; 3.88 3.28 8.32; 4.69 1.94 10.57; 0.64 0.58 12.85; 3.83 0.53 15.17; 0.64 3.28 6.00; 3.88 0.59 8.32; 4.69 4.62 10.62; 0.60 3.30 12.95; 3.81 3.22 15.24; 3.07 1.93 6.00; 1.45 4.62 8.32; 2.25 3.28 10.64; 3.09 1.92 12.85; 1.39 1.92 15.12; 3.07 4.62 6.00; 1.45 1.93 8.32; 2.26 0.58 10.59; 3.03 4.61 12.93; 1.38 4.63 15.40"}, "run_times": ["structure search with the learned potential PET-MAD and D3 (65 atoms): 182 s on 16 vCPUs (Intel Xeon).", "r²SCAN+rVV10 relaxation of the stack in our DFT code (65 atoms): 311 s on 16 vCPUs (AMD EPYC).", "r²SCAN+rVV10 gating of the stack with frozen ions in our DFT code (65 atoms): 280 s on 16 vCPUs (AMD EPYC).", "r²SCAN+rVV10 gating of the stack with relaxed ions in our DFT code (65 atoms): 1,194 s on 16 vCPUs (AMD EPYC).", "r²SCAN+rVV10 dielectric response of the bulk crystal in our DFT code (9 atoms): 28 s on 16 vCPUs (AMD EPYC)."]}